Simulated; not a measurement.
{"series": "the step X–H + H in a bond of the channel → bare X + H₂, in a cell of charge −1 (X is the site's own atom), at the dangling bonds in a stack of nitrided SiO₂ on 4H-SiC(11-20)", "what_changes": "the site", "about": "These values are gathered from the members' own records, and the series may have further members that aren't given here. A pair of members is compared in the methods that have both. The methods disagree on it if two put it in opposite orders, each by more than any stated margin, and it's otherwise too close to tell if one is within that margin. Signs are counted likewise. A percentage is null where the mean size is within the margin. Agreement between methods doesn't show that they're right.", "quantities": [{"quantity": "the reaction energy, in eV", "methods_and_checks": ["Plane-wave PAW DFT, with waves that fade out about a cutoff of 510 eV and end at 561, the one k-point (¼, ¼, ¼) and 0.01 eV of Gaussian smearing. A learned potential proposed each route, and r²SCAN and HSE06 each relaxed its ends and its elastic band, unless a member's note says otherwise. The other hybrids are single points on HSE06's path, and the other functionals on r²SCAN's. Each member has its own lowest route, so the partner atoms can differ, as well as what the series changes. A route has a start and an end. Each is this route's own local minimum, with the reactants or the products side by side, and their lowest form can lie well under it. A site alone was relaxed once from the clean stack's structure, with no search for lower forms. Against 10 measured activation energies of H₂'s reaction with dangling bonds and of the H's loss, with zero-point terms, HSE06 was 0.35 eV off on average (16% of their size). That missed our marks, but beat predicting no change between like cases. The others' mean misses were: HISS 0.36 eV (17%), r²SCAN 0.39 eV (18%). At the Si and Ge of a channel, its barriers counted from H₂ in the gas were on average 0.33 eV too low (21%), and its energies to free an H atom 0.48 eV too high (18%). Some of the measured barriers count from H₂ dissolved in the oxide, which could move that first error by 0.1 eV (6%) either way. Those are all in Si, SiGe, SiC or SiO₂, and no other material's, passivant's or step's energy was checked."], "members": [{"member": "a dangling bond on Si, backed by two C and one N, at H162, 0.6 Å into the 4H-SiC from interface 1, 4H-SiC(11-20) under nitrided SiO₂", "note": "In r²SCAN the path passes a well of at least 0.71 eV, so it is more than one step, and only one of its tops was climbed. The hybrids' values are single points on r²SCAN's path.", "HSE06": -1.3, "HISS": -1.31, "r²SCAN": -1.33}, {"member": "a dangling bond on Si, backed by two C and one N, at H164, 0.6 Å into the 4H-SiC from interface 2, 4H-SiC(11-20) under nitrided SiO₂", "note": "In HSE06 and r²SCAN H253 starts on Si11 alone, and not midway in a bond.", "HSE06": 1.05, "HISS": 1.08, "r²SCAN": 1.01}], "agreement": {"margin": 0.05, "all methods": {"on_each_member's_sign": {"agree": 2, "disagree": 0}, "on_each_pair's_order": {"agree": 1, "disagree": 0}}, "HISS against HSE06": {"on_each_member's_sign": {"agree": 2, "disagree": 0}, "on_each_pair's_order": {"agree": 1, "disagree": 0}, "mean_difference": 0.01, "mean_absolute_difference_as_percent_of_the_mean_size": 1.7, "mean_absolute_difference_in_changes_between_members_as_percent_of_their_mean_size": 1.7}, "r²SCAN against HSE06": {"on_each_member's_sign": {"agree": 2, "disagree": 0}, "on_each_pair's_order": {"agree": 1, "disagree": 0}, "mean_difference": -0.035, "mean_absolute_difference_as_percent_of_the_mean_size": 3.0, "mean_absolute_difference_in_changes_between_members_as_percent_of_their_mean_size": 0.4}}}]}